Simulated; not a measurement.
{"subject": "Diffusion of Hf along the Σ5 (310)[001] symmetric tilt boundary of Mo (bcc)", "series": ["Solutes and the host's own atoms diffusing along the Σ5 (310)[001] symmetric tilt boundary of Mo (bcc), in which the moving element changes", "Diffusion of Hf along grain boundaries of Mo (bcc), in which the boundary changes", "Diffusion of Hf along the Σ5 (310)[001] symmetric tilt boundary of metals, in which the host changes"], "method": "Plane-wave PAW r²SCAN, at a cutoff of 450 eV, with no spin–orbit coupling, zero-point energy, tunnelling or entropy. The periodic cell has 130 sites and one defect, 9.3 Å from its images. Its size is fixed, as are the atoms at its second boundary, 13.2 Å away. The perfect crystal's cell has 128 sites, and meshes that are about as dense. A learned potential proposed the defect's forms and the hops between them, some of several atoms at once, within about 4.5 Å of the boundary. An optimiser of ours then relaxed on r²SCAN's forces the forms that might be lowest, and the forms and saddles of the lowest routes, aiming at 0.03 eV/Å, on 5 k-points and with a Gaussian smearing of 0.25 eV. Those runs had no spin. It passed by those of the host's hops that the potential, corrected by the case's DFT results, put about 0.3 eV or more under their route's top. Hops in which atoms pass from site to site in a ring round the cell were left out. Each relaxed hop was traced from end to end, in steps that move no atom by more than about 1 Å, so a short one may have no points but its ends and its top. No frequencies were calculated. Each energy is a single point on 26 k-points, with a search for lower electronic states, extrapolated from a smearing of 0.15 eV. There the program solves a few k-points and interpolates to the rest, and the search's trials take a coarser mesh. The other methods are such single points on r²SCAN's deciding structures, on 26 k-points, scaled to their own volume of Mo: PBEsol (300 eV, lengths × 0.9932) and RPBE (300 eV, lengths × 1.008). Lengths, charges and moments are r²SCAN's. A route is a chain of hops that carries Hf on without end, at least partly along the named direction, and its migration barrier is its highest point over that defect's lowest form. A guest and its vacancy or extra atom travel together, within about half the cell's width, so routes on which they part are left out. Each activation energy counts from the lowest state in its own cell, so where the boundary binds the mover it can have a higher one than the crystal and still carry more. An activation energy adds the cost of forming that defect from the lowest state of Hf in the same cell, with the host's atoms taken from or given to the perfect crystal.", "known_errors": "In random cases without a gap, a second search, twice as hard and on another potential, changed the easiest direction's value by 0.03 eV on average (2% of the mean value), and by over 0.1 eV in 4 of 32, and the other direction's by 0.02 eV on average (1% of the mean value), and by over 0.1 eV in 3 of 32. In tests, mostly of metals' grain boundaries, a new search in a cell of about twice the area changed the easiest direction's value by 0.15 eV on average (8% of the mean value), and by over 0.1 eV in 7 of 12, and the other direction's by 0.13 eV on average (6% of the mean value), and by over 0.1 eV in 3 of 11. One ordered boundary or interface at 0 K isn't a real one, which is more disordered and has many routes.", "lab_check": "This sort missed its lab check, of activation energies in metals. Differences between guests in one metal were off by 0.41 eV, or 148% of their measured size. Differences between metals' self-diffusion were off by 0.50 eV, or 54% of their measured size. Most guests' measurements are of the triple product, which includes segregation, and were compared with the route's top over the guest in the perfect crystal. The median of three of our higher-energy boundaries stood for a polycrystal. Each was taken in its easiest direction, though a real polycrystal needs the harder ones too.", "clean_boundary": {"method": "r²SCAN", "crystal": "bcc", "sigma": 5, "disorientation_deg": 36.87, "energy_J_m2": 1.835, "excess_volume_A": 0.24, "work_of_separation_J_m2": 4.91, "roomiest_hole_radius_A": 2.19, "roomiest_hole_radius_in_the_bulk_A": 1.76, "repeat_in_coincidence_cells": 1, "found_by": "A search of 1,734 trials on interatomic potentials, ranked by the learned PET-MAD, varied the grains' slide, the boundary's number of atoms and its repeat, at the crystal's composition. r²SCAN relaxed the lowest candidates, and this is the lowest of those that ended soundly, or the simplest that ties with it."}, "doubts": ["Some of these results are doubtful; see the notes after them."], "in_the_perfect_crystal": [{"defect": "Hf on a site", "searched": {"PET-MAD": {"starts": 5, "forms": 1}, "r²SCAN": {"forms": 1}}, "forms": [{"form": "A", "Hf": {"neighbours_A": {"Mo": [2.78, 2.78, 2.78, 2.78, 2.78, 2.78, 2.78, 2.78, 3.16, 3.16, 3.16, 3.16, 3.16, 3.16]}, "next_atom_beyond_those_A": 4.46, "Voronoi_volume_A3": 16.3, "from_the_nearest_Mo_site_A": 0.0, "Bader_charge_e": 1.18}, "over_the_lowest_form_eV": {"r²SCAN": 0.0}}], "lowest_form_over_the_lowest_state_of_Hf_here_eV": {"r²SCAN": 0.0, "PBEsol": 0.0, "RPBE": 0.0}}, {"defect": "Hf in place of Mo, with one Mo vacancy", "searched": {"PET-MAD": {"starts": 25, "forms": 6, "paths": 16}, "r²SCAN": {"forms": 4, "paths": 2, "further_tops_looked_at": 1}}, "forms": [{"form": "A", "Hf": {"neighbours_A": {"Mo": [2.75, 2.75, 2.75, 2.82, 2.82, 2.83, 2.93, 3.07, 3.08, 3.08, 3.24, 3.24, 3.24]}, "next_atom_beyond_those_A": 4.27, "Voronoi_volume_A3": 18.5, "from_the_nearest_Mo_site_A": 0.19, "Bader_charge_e": 1.23}, "emptiest_Mo_site_before_it_was_emptied": {"neighbours_A": {"Mo": [2.73, 2.73, 2.73, 2.73, 2.73, 2.73, 2.73, 2.73, 3.15, 3.15, 3.15, 3.15, 3.15, 3.15]}, "next_atom_beyond_those_A": 4.46, "Voronoi_volume_A3": 15.6}, "nearest_atom_to_that_site_now_A": 2.54, "Hf_to_that_A": 2.54, "over_the_lowest_form_eV": {"r²SCAN": 0.0}}, {"form": "B", "Hf": {"neighbours_A": {"Mo": [2.78, 2.78, 2.78, 2.78, 2.78, 2.78, 2.79, 2.79, 3.15, 3.15, 3.15, 3.15, 3.17, 3.17]}, "next_atom_beyond_those_A": 4.45, "Voronoi_volume_A3": 16.3, "from_the_nearest_Mo_site_A": 0.01, "Bader_charge_e": 1.19}, "emptiest_Mo_site_before_it_was_emptied": {"neighbours_A": {"Mo": [2.73, 2.73, 2.73, 2.73, 2.73, 2.73, 2.73, 2.73, 3.15, 3.15, 3.15, 3.15, 3.15, 3.15]}, "next_atom_beyond_those_A": 4.46, "Voronoi_volume_A3": 15.6}, "nearest_atom_to_that_site_now_A": 2.68, "Hf_to_that_A": 4.44, "over_the_lowest_form_eV": {"r²SCAN": 0.13}}], "lowest_form_over_the_lowest_state_of_Hf_here_eV": {"r²SCAN": 2.96, "PBEsol": 2.89, "RPBE": 2.65}, "main_hops": [{"hop": 1, "between_forms": ["A", "A"], "atoms_that_move_A": [["Hf", 2.34]], "Hf_at_the_top": {"neighbours_A": {"Mo": [2.74, 2.74, 2.74, 2.74, 2.74, 2.74]}, "next_atom_beyond_those_A": 3.39, "Voronoi_volume_A3": 20.3, "Bader_charge_e": 1.22}, "top_over_its_two_ends_eV": {"r²SCAN": [0.93, 0.93]}, "top_over_the_lowest_form_eV": {"r²SCAN": 0.93}}, {"hop": 2, "between_forms": ["A", "B"], "atoms_that_move_A": [["Mo", 2.66]], "Mo_at_the_top": {"neighbours_A": {"Mo": [2.64, 2.67, 2.67, 2.71, 2.72, 2.74]}, "next_atom_beyond_those_A": 3.14, "Voronoi_volume_A3": 19.3, "Bader_charge_e": 0.06}, "top_over_its_two_ends_eV": {"r²SCAN": [1.44, 1.31]}, "top_over_the_lowest_form_eV": {"r²SCAN": 1.44}}], "lowest_route_in_any_direction": {"hops_in_a_repeat": 7, "repeat_A": 2.74, "highest_hop": 2, "migration_barrier_eV": {"r²SCAN": 1.44, "PBEsol": 1.33, "RPBE": 1.28}}}, {"defect": "Hf as an interstitial, or on a site beside an interstitial Mo atom", "not_calculated": "The learned potential put this defect's forms, and any routes that it found, over 1 eV above another's."}], "at_the_boundary": [{"defect": "Hf on a site", "searched": {"PET-MAD": {"starts": 21, "forms": 5}, "r²SCAN": {"forms": 2}}, "forms": [{"form": "A", "Hf": {"height_A": 0.0, "neighbours_A": {"Mo": [2.71, 2.71, 2.78, 2.78, 3.01, 3.01, 3.13, 3.13, 3.15, 3.15, 3.17, 3.17, 3.33, 3.33]}, "next_atom_beyond_those_A": 4.11, "Voronoi_volume_A3": 18.4, "from_the_nearest_Mo_site_A": 0.08, "Bader_charge_e": 1.19}, "over_the_lowest_form_eV": {"r²SCAN": 0.0}}], "lowest_form_over_the_lowest_state_of_Hf_here_eV": {"r²SCAN": 0.0, "PBEsol": 0.0, "RPBE": 0.0}}, {"defect": "Hf in place of Mo, with one Mo vacancy", "searched": {"PET-MAD": {"starts": 167, "forms": 167, "paths": 820}, "r²SCAN": {"forms": 30, "paths": 20, "further_tops_looked_at": 37}}, "forms": [{"form": "A", "Hf": {"height_A": 0.48, "neighbours_A": {"Mo": [2.76, 2.91, 2.94, 2.96, 3.01, 3.14, 3.16, 3.18, 3.22, 3.35, 3.36, 3.41]}, "next_atom_beyond_those_A": 3.64, "Voronoi_volume_A3": 21.9, "from_the_nearest_Mo_site_A": 0.75, "Bader_charge_e": 1.35}, "emptiest_Mo_site_before_it_was_emptied": {"height_A": 1.19, "neighbours_A": {"Mo": [2.53, 2.63, 2.63, 2.64, 2.73, 2.77, 3.09, 3.09, 3.12, 3.15, 3.15, 3.2, 3.32]}, "next_atom_beyond_those_A": 3.95, "Voronoi_volume_A3": 16.4}, "nearest_atom_to_that_site_now_A": 1.8, "Hf_to_that_A": 1.8, "over_the_lowest_form_eV": {"r²SCAN": 0.0}}, {"form": "B", "Hf": {"height_A": 1.92, "neighbours_A": {"Mo": [2.7, 2.7, 2.84, 2.86, 2.88, 2.91, 2.97, 3.06, 3.13, 3.19, 3.2, 3.32, 3.51]}, "next_atom_beyond_those_A": 3.99, "Voronoi_volume_A3": 18.8, "from_the_nearest_Mo_site_A": 0.23, "Bader_charge_e": 1.17}, "emptiest_Mo_site_before_it_was_emptied": {"height_A": 1.19, "neighbours_A": {"Mo": [2.53, 2.63, 2.63, 2.64, 2.73, 2.77, 3.09, 3.09, 3.12, 3.15, 3.15, 3.2, 3.32]}, "next_atom_beyond_those_A": 3.95, "Voronoi_volume_A3": 16.4}, "nearest_atom_to_that_site_now_A": 2.21, "Hf_to_that_A": 2.61, "over_the_lowest_form_eV": {"r²SCAN": 1.09}}, {"form": "C", "Hf": {"height_A": 0.0, "neighbours_A": {"Mo": [2.69, 2.7, 2.75, 2.76, 2.99, 3.1, 3.1, 3.16, 3.16, 3.16, 3.21, 3.3, 3.31]}, "next_atom_beyond_those_A": 4.1, "Voronoi_volume_A3": 19.1, "from_the_nearest_Mo_site_A": 0.05, "Bader_charge_e": 1.12}, "emptiest_Mo_site_before_it_was_emptied": {"height_A": 2.11, "neighbours_A": {"Mo": [2.63, 2.64, 2.7, 2.72, 2.73, 2.74, 2.77, 2.99, 3.12, 3.15, 3.15, 3.15, 3.17]}, "next_atom_beyond_those_A": 3.95, "Voronoi_volume_A3": 16.0}, "nearest_atom_to_that_site_now_A": 2.52, "Hf_to_that_A": 2.99, "over_the_lowest_form_eV": {"r²SCAN": 1.44}}, {"form": "D", "Hf": {"height_A": 1.92, "neighbours_A": {"Mo": [2.68, 2.73, 2.76, 2.83, 2.85, 2.86, 2.95, 3.07, 3.15, 3.23, 3.27, 3.28]}, "next_atom_beyond_those_A": 3.75, "Voronoi_volume_A3": 19.1, "from_the_nearest_Mo_site_A": 0.21, "Bader_charge_e": 1.17}, "emptiest_Mo_site_before_it_was_emptied": {"height_A": 0.0, "neighbours_A": {"Mo": [2.63, 2.63, 2.63, 2.63, 2.99, 2.99, 3.09, 3.09, 3.15, 3.15, 3.2, 3.2, 3.29, 3.29]}, "next_atom_beyond_those_A": 4.19, "Voronoi_volume_A3": 17.3}, "nearest_atom_to_that_site_now_A": 2.34, "Hf_to_that_A": 2.8, "over_the_lowest_form_eV": {"r²SCAN": 1.5}}, {"form": "E", "Hf": {"height_A": 2.01, "neighbours_A": {"Mo": [2.69, 2.77, 2.78, 2.79, 2.79, 2.84, 2.86, 3.0, 3.11, 3.16, 3.18, 3.19, 3.24]}, "next_atom_beyond_those_A": 3.74, "Voronoi_volume_A3": 17.2, "from_the_nearest_Mo_site_A": 0.12, "Bader_charge_e": 1.15}, "emptiest_Mo_site_before_it_was_emptied": {"height_A": 0.0, "neighbours_A": {"Mo": [2.63, 2.63, 2.63, 2.63, 2.99, 2.99, 3.09, 3.09, 3.15, 3.15, 3.2, 3.2, 3.29, 3.29]}, "next_atom_beyond_those_A": 4.19, "Voronoi_volume_A3": 17.3}, "nearest_atom_to_that_site_now_A": 2.29, "Hf_to_that_A": 4.47, "over_the_lowest_form_eV": {"r²SCAN": 1.54}}, {"form": "F", "Hf": {"height_A": 1.15, "neighbours_A": {"Mo": [2.59, 2.67, 2.78, 2.83, 2.87, 2.99, 3.07, 3.09, 3.19, 3.19, 3.28, 3.3]}, "next_atom_beyond_those_A": 3.76, "Voronoi_volume_A3": 19.0, "from_the_nearest_Mo_site_A": 0.22, "Bader_charge_e": 1.11}, "emptiest_Mo_site_before_it_was_emptied": {"height_A": 2.11, "neighbours_A": {"Mo": [2.63, 2.64, 2.7, 2.72, 2.73, 2.74, 2.77, 2.99, 3.12, 3.15, 3.15, 3.15, 3.17]}, "next_atom_beyond_those_A": 3.95, "Voronoi_volume_A3": 16.0}, "nearest_atom_to_that_site_now_A": 2.53, "Hf_to_that_A": 2.63, "over_the_lowest_form_eV": {"r²SCAN": 1.62}}, {"form": "G", "Hf": {"height_A": 2.01, "neighbours_A": {"Mo": [2.7, 2.74, 2.8, 2.81, 2.82, 2.82, 2.85, 3.0, 3.14, 3.16, 3.18, 3.19, 3.23]}, "next_atom_beyond_those_A": 3.82, "Voronoi_volume_A3": 17.3, "from_the_nearest_Mo_site_A": 0.11, "Bader_charge_e": 1.13}, "emptiest_Mo_site_before_it_was_emptied": {"height_A": 2.11, "neighbours_A": {"Mo": [2.63, 2.64, 2.7, 2.72, 2.73, 2.74, 2.77, 2.99, 3.12, 3.15, 3.15, 3.15, 3.17]}, "next_atom_beyond_those_A": 3.95, "Voronoi_volume_A3": 16.0}, "nearest_atom_to_that_site_now_A": 2.43, "Hf_to_that_A": 5.19, "over_the_lowest_form_eV": {"r²SCAN": 1.64}}, {"form": "H", "Hf": {"height_A": 1.08, "neighbours_A": {"Mo": [2.6, 2.7, 2.73, 2.76, 2.8, 2.88, 3.15, 3.16, 3.16, 3.16, 3.22, 3.23, 3.24]}, "next_atom_beyond_those_A": 3.77, "Voronoi_volume_A3": 17.7, "from_the_nearest_Mo_site_A": 0.17, "Bader_charge_e": 1.11}, "emptiest_Mo_site_before_it_was_emptied": {"height_A": 2.11, "neighbours_A": {"Mo": [2.63, 2.64, 2.7, 2.72, 2.73, 2.74, 2.77, 2.99, 3.12, 3.15, 3.15, 3.15, 3.17]}, "next_atom_beyond_those_A": 3.95, "Voronoi_volume_A3": 16.0}, "nearest_atom_to_that_site_now_A": 2.44, "Hf_to_that_A": 4.51, "over_the_lowest_form_eV": {"r²SCAN": 1.69}}, {"form": "I", "Hf": {"height_A": 1.05, "neighbours_A": {"Mo": [2.58, 2.67, 2.77, 2.77, 2.83, 2.93, 3.08, 3.13, 3.13, 3.16, 3.19, 3.26]}, "next_atom_beyond_those_A": 3.65, "Voronoi_volume_A3": 18.0, "from_the_nearest_Mo_site_A": 0.25, "Bader_charge_e": 1.06}, "emptiest_Mo_site_before_it_was_emptied": {"height_A": 0.0, "neighbours_A": {"Mo": [2.63, 2.63, 2.63, 2.63, 2.99, 2.99, 3.09, 3.09, 3.15, 3.15, 3.2, 3.2, 3.29, 3.29]}, "next_atom_beyond_those_A": 4.19, "Voronoi_volume_A3": 17.3}, "nearest_atom_to_that_site_now_A": 2.37, "Hf_to_that_A": 3.23, "over_the_lowest_form_eV": {"r²SCAN": 1.72}}], "lowest_form_over_the_lowest_state_of_Hf_here_eV": {"r²SCAN": 1.23, "PBEsol": 1.18, "RPBE": 1.05}, "main_hops": [{"hop": 1, "between_forms": ["C", "D"], "atoms_that_move_A": [["Hf", 2.81]], "Hf_at_the_top": {"height_A": 0.98, "neighbours_A": {"Mo": [2.56, 2.7, 2.76, 2.88, 2.89, 3.1, 3.23, 3.28]}, "next_atom_beyond_those_A": 3.3, "Voronoi_volume_A3": 20.7, "Bader_charge_e": 1.16}, "top_over_its_two_ends_eV": {"r²SCAN": [0.75, 0.69]}, "top_over_the_lowest_form_eV": {"r²SCAN": 2.19}}, {"hop": 2, "between_forms": ["B", "F"], "atoms_that_move_A": [["Hf", 2.48]], "Hf_at_the_top": {"height_A": 1.44, "neighbours_A": {"Mo": [2.69, 2.71, 2.74, 2.78, 2.78, 2.84]}, "next_atom_beyond_those_A": 3.36, "Voronoi_volume_A3": 21.1, "Bader_charge_e": 1.14}, "top_over_its_two_ends_eV": {"r²SCAN": [1.12, 0.59]}, "top_over_the_lowest_form_eV": {"r²SCAN": 2.21}}, {"hop": 3, "between_forms": ["one that isn't listed", "E"], "atoms_that_move_A": [["Mo", 2.39], ["Mo", 1.2]], "Mo_at_the_top": {"height_A": 1.08, "neighbours_A": {"Mo": [2.58, 2.65, 2.77, 2.82, 2.98, 3.02, 3.13]}, "next_atom_beyond_those_A": 3.34, "Voronoi_volume_A3": 20.6, "Bader_charge_e": 0.14}, "top_over_the_lowest_form_eV": {"r²SCAN": 2.33}}, {"hop": 4, "between_forms": ["one that isn't listed", "D"], "atoms_that_move_A": [["Mo", 2.13]], "Mo_at_the_top": {"height_A": 0.62, "neighbours_A": {"Mo": [2.48, 2.63, 2.65, 2.68, 2.95, 2.97]}, "next_atom_beyond_those_A": 3.26, "Voronoi_volume_A3": 20.1, "Bader_charge_e": 0.08}, "top_over_the_lowest_form_eV": {"r²SCAN": 2.38}}, {"hop": 5, "between_forms": ["one that isn't listed", "one that isn't listed"], "atoms_that_move_A": [["Mo", 2.6]], "Mo_at_the_top": {"height_A": 2.39, "neighbours_A": {"Mo": [2.58, 2.63, 2.73, 2.74, 2.8, 2.84, 2.86, 3.08]}, "next_atom_beyond_those_A": 3.26, "Voronoi_volume_A3": 18.8, "Bader_charge_e": 0.07}, "top_over_the_lowest_form_eV": {"r²SCAN": 2.4}}, {"hop": 6, "between_forms": ["G", "E"], "atoms_that_move_A": [["Mo", 2.45]], "Mo_at_the_top": {"height_A": 1.05, "neighbours_A": {"Mo": [2.49, 2.68, 2.7, 2.75, 3.0, 3.04, 3.18, 3.2]}, "next_atom_beyond_those_A": 3.3, "Voronoi_volume_A3": 20.3, "Bader_charge_e": 0.14}, "top_over_its_two_ends_eV": {"r²SCAN": [0.79, 0.89]}, "top_over_the_lowest_form_eV": {"r²SCAN": 2.43}}, {"hop": 7, "between_forms": ["one that isn't listed", "H"], "atoms_that_move_A": [["Mo", 3.09]], "Mo_at_the_top": {"height_A": 1.36, "neighbours_A": {"Mo": [2.44, 2.63, 2.69, 2.72, 2.8]}, "next_atom_beyond_those_A": 3.18, "Voronoi_volume_A3": 19.7, "Bader_charge_e": 0.06}, "top_over_the_lowest_form_eV": {"r²SCAN": 2.44}}, {"hop": 8, "between_forms": ["one that isn't listed", "one that isn't listed"], "atoms_that_move_A": [["Mo", 1.41]], "Mo_at_the_top": {"height_A": 1.67, "neighbours_A": {"Mo": [2.61, 2.64, 2.67, 2.67, 2.78, 2.83, 2.88, 2.92, 2.97]}, "next_atom_beyond_those_A": 3.68, "Voronoi_volume_A3": 18.2, "Bader_charge_e": -0.0}, "top_over_the_lowest_form_eV": {"r²SCAN": 2.48}}, {"hop": 9, "between_forms": ["H", "I"], "atoms_that_move_A": [["Mo", 2.49]], "Mo_at_the_top": {"height_A": 0.98, "neighbours_A": {"Mo": [2.57, 2.64, 2.76, 2.79, 3.06, 3.14, 3.15, 3.21, 3.24]}, "next_atom_beyond_those_A": 3.53, "Voronoi_volume_A3": 20.6, "Bader_charge_e": 0.13}, "top_over_its_two_ends_eV": {"r²SCAN": [0.79, 0.76]}, "top_over_the_lowest_form_eV": {"r²SCAN": 2.48}}], "lowest_route_along_[001]": {"hops_in_a_repeat": 20, "repeat_A": {"[001]": 3.15, "[1-30]": 0.0}, "highest_hop": 6, "migration_barrier_eV": {"r²SCAN": 2.43, "PBEsol": 2.44, "RPBE": 2.34}}, "lowest_route_along_[1-30]": {"hops_in_a_repeat": 22, "repeat_A": {"[001]": 1.57, "[1-30]": 4.98}, "highest_hop": 9, "migration_barrier_eV": {"r²SCAN": 2.48, "PBEsol": 2.47, "RPBE": 2.38}}}, {"defect": "Hf as an interstitial, or on a site beside an interstitial Mo atom", "searched": {"PET-MAD": {"starts": 159, "forms": 50, "paths": 738}, "r²SCAN": {"forms": 9, "paths": 7, "further_tops_looked_at": 7}}, "forms": [{"form": "A", "Hf": {"height_A": 0.0, "neighbours_A": {"Mo": [2.68, 2.68, 2.8, 2.81, 2.92, 2.92, 3.1, 3.1, 3.17, 3.18, 3.18, 3.19, 3.41, 3.41]}, "next_atom_beyond_those_A": 3.99, "Voronoi_volume_A3": 18.1, "from_the_nearest_Mo_site_A": 0.12, "Bader_charge_e": 1.19}, "Mo_atom_farthest_off_a_site": {"height_A": 0.01, "neighbours_A": {"Mo": [2.44, 2.44, 2.51, 2.51, 2.82, 2.83, 2.84, 2.85]}, "next_atom_beyond_those_A": 3.41, "Voronoi_volume_A3": 15.7, "from_the_nearest_Mo_site_A": 1.65}, "Hf_to_that_A": 4.6, "host_atoms_well_off_their_sites": 3, "over_the_lowest_form_eV": {"r²SCAN": 0.0}}, {"form": "B", "Hf": {"height_A": 1.01, "neighbours_A": {"Mo": [2.68, 2.72, 2.82, 2.91, 3.0, 3.05, 3.06, 3.07, 3.12, 3.12, 3.29, 3.33]}, "next_atom_beyond_those_A": 3.38, "Voronoi_volume_A3": 18.9, "from_the_nearest_Mo_site_A": 0.33, "Bader_charge_e": 1.2}, "Mo_atom_farthest_off_a_site": {"height_A": 0.04, "neighbours_A": {"Mo": [2.43, 2.46, 2.49, 2.5, 2.74, 2.75, 3.02]}, "next_atom_beyond_those_A": 3.06, "Voronoi_volume_A3": 15.8, "from_the_nearest_Mo_site_A": 1.67}, "Hf_to_that_A": 3.06, "host_atoms_well_off_their_sites": 3, "over_the_lowest_form_eV": {"r²SCAN": 0.01}}, {"form": "C", "Hf": {"height_A": 1.04, "neighbours_A": {"Mo": [2.71, 2.76, 2.78, 2.8, 2.93, 2.93, 2.98, 3.13, 3.14, 3.18, 3.28]}, "next_atom_beyond_those_A": 3.44, "Voronoi_volume_A3": 18.6, "from_the_nearest_Mo_site_A": 0.32, "Bader_charge_e": 1.2}, "Mo_atom_farthest_off_a_site": {"height_A": 0.08, "neighbours_A": {"Mo": [2.43, 2.45, 2.49, 2.56, 2.74, 2.82, 2.85, 3.0]}, "next_atom_beyond_those_A": 3.3, "Voronoi_volume_A3": 15.8, "from_the_nearest_Mo_site_A": 1.52}, "Hf_to_that_A": 3.53, "host_atoms_well_off_their_sites": 3, "over_the_lowest_form_eV": {"r²SCAN": 0.07}}, {"form": "D", "Hf": {"height_A": 0.0, "neighbours_A": {"Mo": [2.59, 2.59, 2.6, 2.61, 2.74, 2.74]}, "next_atom_beyond_those_A": 3.1, "Voronoi_volume_A3": 17.0, "from_the_nearest_Mo_site_A": 1.58, "Bader_charge_e": 1.03}, "host_atoms_well_off_their_sites": 2, "over_the_lowest_form_eV": {"r²SCAN": 0.68}}, {"form": "E", "Hf": {"height_A": 0.95, "neighbours_A": {"Mo": [2.66, 2.69, 2.7, 2.72, 2.94, 2.94, 2.98, 3.06, 3.17, 3.2, 3.27, 3.28]}, "next_atom_beyond_those_A": 3.37, "Voronoi_volume_A3": 17.8, "from_the_nearest_Mo_site_A": 0.55, "Bader_charge_e": 1.16}, "Mo_atom_farthest_off_a_site": {"height_A": 0.96, "neighbours_A": {"Mo": [2.43, 2.44, 2.5, 2.53, 2.63, 2.73, 2.97]}, "next_atom_beyond_those_A": 3.28, "Voronoi_volume_A3": 15.7, "from_the_nearest_Mo_site_A": 1.39}, "Hf_to_that_A": 4.96, "host_atoms_well_off_their_sites": 2, "over_the_lowest_form_eV": {"r²SCAN": 0.73}}], "lowest_form_over_the_lowest_state_of_Hf_here_eV": {"r²SCAN": 2.11, "PBEsol": 2.0, "RPBE": 1.96}, "main_hops": [{"hop": 1, "between_forms": ["A", "one that isn't listed"], "atoms_that_move_A": [["Mo", 2.12], ["Mo", 1.99], ["Mo", 1.56], ["Mo", 1.25], ["Mo", 0.81]], "Mo_at_the_top": {"height_A": 0.43, "neighbours_A": {"Mo": [2.41, 2.43, 2.66, 2.69, 2.73, 2.83, 2.85, 2.98]}, "next_atom_beyond_those_A": 3.08, "Voronoi_volume_A3": 15.5, "Bader_charge_e": -0.14}, "top_over_the_lowest_form_eV": {"r²SCAN": 0.84}}, {"hop": 2, "between_forms": ["A", "D"], "atoms_that_move_A": [["Mo", 2.01], ["Mo", 1.98], ["Mo", 1.65], ["Hf", 1.58], ["Mo", 1.31], ["Mo", 1.29]], "Hf_at_the_top": {"height_A": 0.23, "neighbours_A": {"Mo": [2.59, 2.64, 2.66, 2.72, 2.76, 2.86, 2.95, 2.97, 3.03, 3.22, 3.35, 3.38]}, "next_atom_beyond_those_A": 3.91, "Voronoi_volume_A3": 17.0, "Bader_charge_e": 1.03}, "top_over_its_two_ends_eV": {"r²SCAN": [0.87, 0.19]}, "top_over_the_lowest_form_eV": {"r²SCAN": 0.87}}, {"hop": 3, "between_forms": ["E", "D"], "atoms_that_move_A": [["Hf", 2.78], ["Mo", 2.5], ["Mo", 1.67], ["Mo", 1.37], ["Mo", 0.99], ["Mo", 0.9]], "Hf_at_the_top": {"height_A": 0.21, "neighbours_A": {"Mo": [2.45, 2.47, 2.62, 2.65, 2.66, 2.67, 2.68, 2.86]}, "next_atom_beyond_those_A": 3.23, "Voronoi_volume_A3": 15.1, "Bader_charge_e": 0.59}, "top_over_its_two_ends_eV": {"r²SCAN": [1.96, 2.01]}, "top_over_the_lowest_form_eV": {"r²SCAN": 2.69}}], "lowest_route_along_[001]": {"hops_in_a_repeat": 6, "repeat_A": {"[001]": 3.15, "[1-30]": 0.0}, "highest_hop": 2, "migration_barrier_eV": {"r²SCAN": 0.87, "PBEsol": 0.86, "RPBE": 0.86}}, "lowest_route_along_[1-30]": {"hops_in_a_repeat": 4, "repeat_A": {"[001]": 1.58, "[1-30]": 4.98}, "highest_hop": 3, "migration_barrier_eV": {"r²SCAN": 2.69, "PBEsol": 2.63, "RPBE": 2.6}}}], "result": {"in the perfect crystal": {"carried_in_r²SCAN_by": "Hf in place of Mo, with one Mo vacancy", "activation_energy_eV": {"r²SCAN": 4.39, "PBEsol": 4.22, "RPBE": 3.93}}, "along [001]": {"carried_in_r²SCAN_by": "Hf as an interstitial, or on a site beside an interstitial Mo atom", "activation_energy_eV": {"r²SCAN": 2.99, "PBEsol": 2.85, "RPBE": 2.82}}, "along [1-30]": {"carried_in_r²SCAN_by": "Hf in place of Mo, with one Mo vacancy", "activation_energy_eV": {"r²SCAN": 3.71, "PBEsol": 3.65, "RPBE": 3.42}}, "segregation_energy_eV_negative_if_bound": {"r²SCAN": -0.3, "PBEsol": -0.3, "RPBE": -0.31}, "easiest_top_over_the_lowest_state_in_the_perfect_crystal_eV": {"r²SCAN": 2.69, "PBEsol": 2.55, "RPBE": 2.51}, "easiest_direction_less_the_perfect_crystal_eV": {"r²SCAN": -1.41, "PBEsol": -1.36, "RPBE": -1.11}, "agreement": "The methods agree on the sign. In r²SCAN, PBEsol and RPBE the activation energy is lower along the boundary. They span 0.30 eV, or 21% of the largest.", "with_the_segregation_energy_counted": {"about": "That difference plus the segregation energy is the change in the activation energy of the flux of Hf, while it's dilute and in equilibrium with the perfect crystal. A strongly bound one soon fills its sites, and then gains less.", "easiest_direction_less_the_perfect_crystal_eV": {"r²SCAN": -1.71, "PBEsol": -1.67, "RPBE": -1.42}, "agreement": "The methods agree on the sign. In r²SCAN, PBEsol and RPBE that flux has a lower activation energy along the boundary. They span 0.29 eV, or 17% of the largest."}, "log10_rates": {"about": "The common logarithm of (kT/h) exp(−E/kT), per second, with that activation energy as E. The prefactor is assumed, and entropies and correlation are left out, so it may be off by a few powers of ten.", "at_100_C": {"easiest direction": {"r²SCAN": -27.5, "PBEsol": -25.6, "RPBE": -25.2, "spread": 2.3}, "perfect crystal": {"r²SCAN": -46.4, "PBEsol": -44.1, "RPBE": -40.2, "spread": 6.2}}, "at_400_C": {"easiest direction": {"r²SCAN": -9.2, "PBEsol": -8.2, "RPBE": -8.0, "spread": 1.2}, "perfect crystal": {"r²SCAN": -19.7, "PBEsol": -18.4, "RPBE": -16.3, "spread": 3.4}}}}, "structures": {"of": "Hf as an interstitial, or on a site beside an interstitial Mo atom, at the boundary, relaxed in r²SCAN", "cell_A": [[7.8769, 4.9818, 0.0], [-7.8769, 4.9818, 0.0], [0.0, 0.0, 26.3914]], "boundary_at_z_A": 13.2, "symbols": "Mo Mo Mo Mo Mo Mo Mo Mo Mo Mo Mo Mo Mo Mo Mo Mo Mo Mo Mo Mo Mo Mo Mo Mo Mo Mo Mo Mo Mo Mo Mo Mo Mo Mo Mo Mo Mo Mo Mo Mo Mo Mo Mo Mo Mo Mo Mo Mo Mo Mo Mo Mo Mo Mo Mo Mo Mo Mo Mo Mo Mo Mo Mo Mo Mo Mo Mo Mo Mo Mo Mo Mo Mo Mo Mo Mo Mo Mo Mo Mo Mo Mo Mo Mo Mo Mo Mo Mo Mo Mo Mo Mo Mo Mo Mo Mo Mo Mo Mo Mo Mo Mo Mo Mo Mo Mo Mo Mo Mo Mo Mo Mo Mo Mo Mo Mo Mo Mo Mo Mo Mo Mo Mo Mo Mo Mo Mo Mo Mo Mo Hf", "lowest_form_A": [[-3.15, 9.43, 0.0], [-3.57, 6.48, 1.19], [-2.73, 6.48, 25.2], [0.0, 9.43, 0.0], [-0.42, 6.48, 1.19], [0.42, 6.48, 25.2], [1.58, 4.44, 0.0], [1.15, 1.5, 1.19], [2.0, 1.5, 25.2], [3.15, 9.43, 0.0], [2.73, 6.48, 1.19], [3.57, 6.48, 25.2], [6.3, 9.43, 0.0], [5.88, 6.48, 1.19], [6.72, 6.48, 25.2], [-1.92, 8.48, 2.09], [-1.95, 5.47, 3.09], [-3.54, 7.48, 4.09], [-1.98, 9.47, 5.06], [-2.0, 6.48, 6.05], [-3.59, 8.47, 7.06], [-3.6, 5.47, 8.04], [-2.04, 7.47, 9.02], [-3.65, 6.41, 11.0], [-2.19, 8.37, 12.04], [-1.35, 5.55, 13.26], [-0.92, 8.53, 14.36], [-2.59, 6.54, 15.5], [-2.67, 9.48, 16.35], [-1.08, 7.48, 17.38], [-2.68, 5.48, 18.38], [-2.7, 8.48, 19.35], [-1.15, 6.47, 20.34], [-1.17, 9.46, 21.33], [-2.76, 7.48, 22.31], [-4.35, 5.47, 23.31], [-1.23, 8.48, 24.3], [1.23, 8.48, 2.09], [1.2, 5.47, 3.09], [-0.39, 7.48, 4.09], [1.17, 9.46, 5.05], [1.15, 6.48, 6.05], [-0.45, 8.47, 7.05], [-0.45, 5.49, 8.04], [1.09, 7.48, 9.02], [2.62, 9.47, 10.04], [-0.54, 9.46, 10.01], [0.89, 8.52, 12.03], [4.49, 5.55, 13.13], [2.26, 8.51, 14.36], [0.45, 6.5, 15.47], [0.54, 9.46, 16.35], [2.06, 7.48, 17.38], [0.46, 5.48, 18.37], [0.45, 8.48, 19.34], [2.0, 6.47, 20.34], [1.98, 9.46, 21.34], [0.39, 7.48, 22.3], [-1.2, 5.47, 23.31], [1.92, 8.48, 24.3], [2.81, 3.5, 2.09], [2.77, 0.49, 3.08], [1.18, 2.5, 4.08], [2.75, 4.49, 5.06], [2.73, 1.49, 6.04], [1.14, 3.5, 7.04], [1.12, 0.49, 7.99], [2.69, 2.5, 8.98], [4.24, 4.47, 10.04], [1.01, 1.49, 10.8], [2.67, 3.36, 11.97], [3.98, 0.81, 13.5], [3.58, 3.51, 14.44], [2.15, 1.49, 15.6], [2.03, 4.5, 16.38], [3.65, 2.51, 17.42], [2.04, 0.49, 18.4], [2.02, 3.5, 19.35], [3.58, 1.49, 20.35], [3.56, 4.49, 21.33], [1.97, 2.5, 22.31], [0.38, 0.48, 23.31], [3.49, 3.5, 24.3], [4.38, 8.48, 2.09], [4.35, 5.47, 3.08], [2.76, 7.48, 4.09], [4.32, 9.47, 5.06], [4.3, 6.48, 6.05], [2.7, 8.48, 7.05], [2.69, 5.48, 8.02], [4.23, 7.48, 9.01], [5.82, 9.49, 10.04], [2.7, 6.5, 10.93], [4.09, 8.54, 12.02], [7.04, 5.79, 12.89], [5.35, 8.36, 14.35], [3.6, 6.48, 15.39], [3.69, 9.46, 16.38], [5.2, 7.46, 17.37], [3.61, 5.48, 18.35], [3.6, 8.47, 19.34], [5.15, 6.48, 20.34], [5.14, 9.46, 21.33], [3.54, 7.48, 22.3], [1.95, 5.47, 23.3], [5.07, 8.48, 24.3], [7.54, 8.48, 2.09], [7.5, 5.47, 3.08], [5.91, 7.48, 4.08], [7.47, 9.47, 5.06], [7.45, 6.48, 6.04], [5.85, 8.49, 7.04], [5.84, 5.48, 8.02], [7.38, 7.5, 8.97], [9.0, 9.49, 10.01], [5.74, 6.54, 10.89], [7.45, 8.49, 11.95], [9.45, 6.02, 13.2], [8.36, 8.35, 14.42], [6.8, 6.4, 15.4], [6.78, 9.45, 16.35], [8.34, 7.48, 17.41], [6.76, 5.47, 18.35], [6.74, 8.47, 19.34], [8.3, 6.47, 20.35], [8.28, 9.46, 21.34], [6.7, 7.48, 22.3], [5.11, 5.47, 23.3], [8.22, 8.48, 24.3], [-0.44, 6.49, 11.0], [1.57, 5.64, 13.2]], "top_of_the_easiest_route_A": [[-3.15, 9.43, 0.0], [-3.57, 6.48, 1.19], [-2.73, 6.48, 25.2], [0.0, 9.43, 0.0], [-0.42, 6.48, 1.19], [0.42, 6.48, 25.2], [1.58, 4.44, 0.0], [1.15, 1.5, 1.19], [2.0, 1.5, 25.2], [3.15, 9.43, 0.0], [2.73, 6.48, 1.19], [3.57, 6.48, 25.2], [6.3, 9.43, 0.0], [5.88, 6.48, 1.19], [6.72, 6.48, 25.2], [-1.93, 8.48, 2.1], [-1.97, 5.47, 3.09], [-3.56, 7.48, 4.09], [-2.0, 9.47, 5.06], [-2.03, 6.48, 6.05], [-3.64, 8.48, 7.05], [-3.65, 5.49, 8.03], [-2.11, 7.48, 9.02], [-3.71, 6.53, 10.97], [-2.23, 8.58, 12.0], [-2.12, 5.7, 13.0], [-0.92, 8.35, 14.35], [-2.65, 6.45, 15.39], [-2.57, 9.44, 16.36], [-1.06, 7.47, 17.38], [-2.66, 5.48, 18.35], [-2.67, 8.46, 19.34], [-1.12, 6.47, 20.34], [-1.14, 9.46, 21.34], [-2.74, 7.48, 22.3], [-4.34, 5.47, 23.3], [-1.23, 8.47, 24.3], [1.22, 8.48, 2.09], [1.18, 5.47, 3.08], [-0.41, 7.48, 4.08], [1.15, 9.47, 5.06], [1.12, 6.47, 6.04], [-0.49, 8.49, 7.04], [-0.51, 5.48, 8.01], [1.04, 7.49, 8.97], [2.65, 9.48, 10.01], [-0.53, 9.51, 10.04], [1.12, 8.48, 11.95], [3.27, 5.83, 13.12], [2.15, 8.39, 14.4], [0.59, 6.46, 15.52], [0.53, 9.46, 16.36], [2.09, 7.47, 17.41], [0.5, 5.46, 18.38], [0.48, 8.47, 19.34], [2.03, 6.47, 20.35], [2.01, 9.46, 21.33], [0.41, 7.48, 22.3], [-1.18, 5.47, 23.3], [1.93, 8.48, 24.3], [2.8, 3.5, 2.09], [2.76, 0.49, 3.09], [1.16, 2.5, 4.09], [2.72, 4.48, 5.05], [2.7, 1.5, 6.05], [1.09, 3.49, 7.05], [1.08, 0.5, 8.04], [2.63, 2.5, 9.02], [4.14, 4.5, 10.04], [1.08, 1.48, 11.0], [2.43, 3.47, 12.02], [3.1, 0.57, 13.18], [3.88, 3.45, 14.32], [2.1, 1.49, 15.4], [2.16, 4.47, 16.33], [3.68, 2.49, 17.36], [2.08, 0.5, 18.36], [2.06, 3.49, 19.34], [3.6, 1.49, 20.34], [3.58, 4.48, 21.33], [1.99, 2.5, 22.3], [0.39, 0.48, 23.31], [3.5, 3.49, 24.3], [4.37, 8.48, 2.09], [4.34, 5.47, 3.08], [2.74, 7.48, 4.09], [4.3, 9.47, 5.06], [4.27, 6.48, 6.04], [2.67, 8.48, 7.04], [2.64, 5.47, 7.99], [4.21, 7.48, 9.0], [5.75, 9.45, 10.04], [2.52, 6.48, 10.82], [4.14, 8.4, 12.0], [5.64, 5.77, 13.54], [5.25, 8.54, 14.42], [3.76, 6.48, 15.53], [3.65, 9.47, 16.37], [5.25, 7.49, 17.4], [3.66, 5.47, 18.38], [3.63, 8.48, 19.35], [5.18, 6.47, 20.35], [5.16, 9.46, 21.33], [3.56, 7.48, 22.31], [1.97, 5.47, 23.31], [5.08, 8.48, 24.3], [7.52, 8.48, 2.09], [7.48, 5.47, 3.09], [5.89, 7.48, 4.09], [7.44, 9.46, 5.06], [7.42, 6.48, 6.05], [5.82, 8.47, 7.06], [5.8, 5.48, 8.05], [7.35, 7.47, 9.02], [8.86, 9.44, 10.02], [5.74, 6.44, 11.01], [7.18, 8.35, 12.04], [8.19, 5.54, 13.29], [8.56, 8.42, 14.42], [6.92, 6.54, 15.53], [6.85, 9.49, 16.35], [8.41, 7.48, 17.4], [6.81, 5.47, 18.38], [6.79, 8.48, 19.35], [8.33, 6.47, 20.35], [8.31, 9.46, 21.34], [6.71, 7.48, 22.31], [5.12, 5.47, 23.31], [8.23, 8.48, 24.3], [-0.63, 6.56, 10.85], [0.64, 5.73, 12.96]]}, "notes_on_the_results": {"doubts": ["For Hf as an interstitial, or on a site beside an interstitial Mo atom, at the boundary: at its highest point along [001] the two sides have sheared by 0.4 Å, which one defect couldn't do to a wide boundary, so that barrier may depend on the cell's width.", "For Hf as an interstitial, or on a site beside an interstitial Mo atom, at the boundary: its highest hop along [001] moves 6 atoms at once, by 9.8 Å in all, in a cell only 9.3 Å wide, so its barrier may depend on that width.", "For Hf as an interstitial, or on a site beside an interstitial Mo atom, at the boundary: its highest hop along [1-30] moves 6 atoms at once, by 10.2 Å in all, in a cell only 9.3 Å wide, so its barrier may depend on that width."]}, "run_times": ["search for forms and paths on the learned potential PET-MAD, 22 runs (127 to 131 atoms): 2 to 3,413 s each on 8 vCPUs (AMD EPYC, Intel Xeon).", "search for forms and paths on the learned potential PET-MAD, 2 runs (129 to 131 atoms): 1,400 to 3,037 s each on 16 vCPUs (Intel Xeon).", "force constants on the learned potential PET-MAD, from which DFT's optimiser starts, 20 runs (129 to 131 atoms): 25 to 152 s each on 8 vCPUs (AMD EPYC, Intel Xeon).", "r²SCAN relaxations of forms, paths and saddles in the DFT code, 27 runs (129 to 131 atoms): 22 to 210 s each on one H100.", "r²SCAN single point, with a search for lower electronic states, in the DFT code, 32 runs (127 to 131 atoms): 35 to 60 s each on one H100.", "PBEsol stresses of the perfect crystal, for its lattice, in the DFT code (1 atoms): 5 s on 16 vCPUs (AMD EPYC).", "PBEsol single point, with a search for lower electronic states, in the DFT code, 14 runs (127 to 131 atoms): 20 to 24 s each on one H100.", "RPBE stresses of the perfect crystal, for its lattice, in the DFT code (1 atoms): 4 s on 16 vCPUs (AMD EPYC).", "RPBE single point, with a search for lower electronic states, in the DFT code, 14 runs (127 to 131 atoms): 16 to 36 s each on one H100.", "r²SCAN single point, with a search for lower electronic states, in the DFT code, 2 runs (128 to 130 atoms): 265 to 606 s each on 16 vCPUs (AMD EPYC).", "PBEsol single point, with a search for lower electronic states, in the DFT code, 2 runs (128 to 130 atoms): 143 to 260 s each on 16 vCPUs (AMD EPYC).", "RPBE single point, with a search for lower electronic states, in the DFT code, 2 runs (128 to 130 atoms): 108 to 254 s each on 16 vCPUs (AMD EPYC).", "r²SCAN relaxations of forms, paths and saddles in the DFT code, 6 runs (127 to 128 atoms): 589 to 1,568 s each on 8 vCPUs (AMD EPYC 9755)."]}